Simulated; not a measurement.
{"property": "core-level binding energies and their shifts (XPS)", "surface": "α-quartz SiO₂(0001) with 9.7 geminal silanols per nm²", "species": "What this step leaves on the surface.", "step": "First ligand exchange, on α-quartz SiO₂(0001) with 9.7 geminal silanols per nm²: AlMe₃ monomer binds at O–H and loses Me as CH₄", "equation": "O–H* + AlMe₃ → O–AlMe₂* + CH₄", "notation": "A star marks what is bound to the surface. Me is methyl. AlMe₃ arrives as a monomer. Such compounds can form dimers or chains, and the energies leave out what it takes to part those.", "molecules": ["AlMe₃, trimethylaluminium (TMA)", "CH₄, methane"], "structure_from": "r²SCAN+rVV10 in our DFT code relaxed it, after a search with a learned potential. In that functional the step's energy is -2.87 eV, where a negative one is downhill. That doesn't show that the step occurs, and the product may have lower forms.", "series": ["Core levels after a step on several surfaces: AlMe₃ monomer binds at X–H and loses Me as CH₄, changing the surface", "Core levels after a step on α-quartz SiO₂(0001) with 9.7 geminal silanols per nm²: MMe₃ binds at O–H and loses Me as CH₄, changing the central atom M"], "slab": "The slab was cut from the bulk crystal, with five planes of Si. Its lowest layers are held at the bulk's places, and their cut bonds are capped with OH. Its top was annealed with the learned potential PET-MAD-S 1.6, and r²SCAN+rVV10 then chose among several forms. Here its cell has 35 Si, 84 O, 33 H, Al and 2 C in all, on 1.44 nm², which makes 0.70 of the added species per nm².", "definition": "A binding energy is the energy that takes one electron out of that atom's core shell, with the other electrons relaxed and the nuclei held, as in the main line of an X-ray photoelectron spectrum (XPS). It counts from the clean face's vacuum level, with the substrate's own lines held where they are on the clean face, as spectra are aligned in practice. A measured spectrum counts from the sample's Fermi level, and so lies several eV lower, so it's the distances between the lines here, the substrate's included, that compare with one. A shift is this line less the other, so that a positive one is a higher binding energy. Its initial-state part is the change in the depth of the shell's Kohn–Sham level without a hole, and its final-state part is the rest, which is negative where the hole is better screened. Satellites, multiplets and vibrations are left out.", "method": "Plane-wave PAW DFT in VASP 6.6.1, in r²SCAN, HSE06 and PBEsol, all on that one structure, with a cutoff of 450 eV, real-space projectors, Gaussian smearing of 0.05 eV, the Γ point, and the Coulomb kernel cut off across the vacuum. The PAW files are Si_GW, O, H, Al_GW and C. Each energy is the difference of two self-consistent total energies, with and without the hole (ΔSCF). The hole is spherical and has no spin, and the rest of the core is frozen. The runs have no spin. The electron leaves the slab. Our own classical correction turns the thin slab, with a hole in every cell, into a thick solid with one hole. It treats the hole as a charge in a layered dielectric (after Komsa and Pasquarello, Phys. Rev. Lett. 110, 095505, 2013), whose permittivity is the slab's own answer to a field in r²SCAN. With a hole the bands' fillings are held, with few or no empty bands, so VASP's warnings of too few bands and of their order are expected. The energy is minimised until a step gains under 3 meV, or for at most 16 steps (twice, if those still gain over 30), in PBEsol from the ground state's orbitals, and then in each other functional from the last one's. That aims at the state which grows out of the ground state, though where the hole pulls an empty level down, electrons can drift into it. Charges are Bader's, from critic2, and count the hole's own. They're only a rough guide to a shift, since a hole makes its atom's basin swell, and the border between two atoms of one element moves easily. So a species' gain of Bader electrons overstates what the hole draws from the slab, most of all where its atom is bonded to the surface. A bond here is a distance within about 0.4 Å of the sum of two covalent radii. For H that is 0.3 Å, so a line's fragment may be named without an H that bridges to the surface.", "scale": "The calculation gives only differences, so each functional is made to match one measured line of each element, which no shift depends on: Al 2p3/2 at 72.7 eV from the Fermi level in aluminium (as given by Preobrajenski et al., 2021), with HSE06 made to match r²SCAN on AlCl3 gas instead; C 1s at 290.84 eV in CH4 gas (as given by Wang and Chong, 2025); O 1s at 539.9 eV in H2O gas (as given by Ozaki et al., 2016); Si 2p3/2 at 107.1 eV in SiH4 gas (our estimate from the 107.3 eV that Ozaki et al., 2016 give for Si 2p, which we take for the doublet's centre). ", "known_errors": "Our lab check was on OH, water and small molecules on oxides, half of them on TiO₂. r²SCAN missed 14 measured shifts between two lines of one element in one sample by 0.30 eV on average, or 11% of their mean size (HSE06 by 0.31 eV and PBEsol by 0.29 eV), and by 1.1 at most, and had the right sign in 14 of the 14 of 0.2 eV or more. It missed 4 distances between lines of unlike elements by 0.34 eV on average, or 0.16% (HSE06 by 0.26 eV and PBEsol by 0.53 eV), and by 0.5 at most. That met our own marks. It had no case like this one, with such a species on this sort of substrate, so these values' errors may be larger. The scale of Al is set in a metallic crystal, and carries over to other materials less well. On such scales r²SCAN's binding energies of gases were off from measurements by -0.1 to +0.1 eV for Sn, -1.2 to -0.3 eV for Ti, -1.1 to -0.3 eV for Cr, +0.3 to +0.4 eV for Fe and +0.2 to +0.9 eV for Co (at most 0.3%), and no other element was tested. A distance between such a line and another element's has that error too, and shifts between like compounds should be surer. On the molecules by which we chose the PAW files, r²SCAN's shifts differed on average from those of all-electron PySCF, whose whole core relaxes, by 0.15 eV for Al (6%; 6 molecules; 0.09 eV in the final-state part alone), 0.05 eV for C (1%; 10 molecules; 0.03 eV in the final-state part alone), 0.03 eV for O (2%; 8 molecules; 0.05 eV in the final-state part alone) and 0.18 eV for Si (7%; 6 molecules; 0.11 eV in the final-state part alone). In tests on a few insulators and semiconductors, a line moved by 0.03 eV on average and 0.16 at most with the holes twice as far apart, at the same coverage (21 holes, in PBEsol); by 0.03 eV on average and 0.10 at most with a thicker slab (9 holes, in PBEsol); by 0.01 eV on average and 0.08 at most with a finer k-mesh (15 holes, in PBEsol); by 0.03 eV on average and 0.13 at most with a cutoff of 600 eV and exact projectors (9 holes, in r²SCAN). Between our thin slabs of one compound, the distance of the substrate's own lines from each other varies by up to about 0.4 eV (0.7 in SrTiO₃). No shift of a surface species from a free molecule was checked against measurements, and such a one also has the error of the face's vacuum level. The lines are for this coverage, and include the field of the species in the other cells. In three PBEsol tests outside metals, a quarter of the coverage moved a line by 0.14 to 0.37 eV, or 14 to 27% of the species' change to the vacuum level. A line also depends on its structure: bonds 0.02 Å shorter moved one molecule's Hf 4f by 0.22 eV.", "substrate": {"about": "Its own lines are of a hole on one atom near the clean slab's middle, which is only 5 Å under its outermost atoms, moved by their initial-state shifts to the mean of that element's atoms there.", "binding_energy_eV": {"Si 2p3/2": {"r²SCAN": 108.69, "HSE06": 108.74, "PBEsol": 108.44}, "O 1s": {"r²SCAN": 538.0, "HSE06": 537.98, "PBEsol": 537.98}}, "electronic_permittivity_in_the_slab's_middle_in_r²SCAN": 2.4, "change_of_the_vacuum_level_from_the_clean_face's_in_r²SCAN_eV": 0.13}, "lines": [{"line": "Al 2p3/2", "atom": "Al1", "which_is": "Al in C2H6Al, bonded to 2 C, and to 2 O of the surface", "atoms_like_it_with_itself": 1, "bond_lengths_ang": {"C": [1.95, 1.96], "surface O": [1.77, 1.93]}, "height_over_the_clean_face's_outermost_heavy_atom_ang": 1.0, "binding_energy_eV": {"r²SCAN": 78.73, "HSE06": 78.68, "PBEsol": 78.61}, "shifts": [{"from": "free AlMe3's Al bonded to 3 C", "eV": {"r²SCAN": -0.61, "HSE06": -0.62, "PBEsol": -0.71}, "initial-state_part_in_r²SCAN_eV": 0.15, "final-state_part_in_r²SCAN_eV": -0.76}], "in_r²SCAN": {"bader_charge_without_and_with_the_hole_e": [2.37, 2.58], "species'_gain_of_bader_electrons_with_the_hole": 0.22, "correction_for_the_hole's_images_already_included_eV": 2.52}}, {"line": "C 1s", "atom": "C2", "which_is": "C in C2H6Al, bonded to 3 H and Al", "atoms_like_it_with_itself": 2, "bond_lengths_ang": {"H": [1.09, 1.09, 1.1], "Al": [1.95]}, "height_over_the_clean_face's_outermost_heavy_atom_ang": 2.0, "binding_energy_eV": {"r²SCAN": 288.6, "HSE06": 288.64, "PBEsol": 288.67}, "shifts": [{"from": "free AlMe3's C bonded to 3 H and Al", "eV": {"r²SCAN": -0.85, "HSE06": -0.84, "PBEsol": -0.88}, "initial-state_part_in_r²SCAN_eV": -0.17, "final-state_part_in_r²SCAN_eV": -0.68}], "in_r²SCAN": {"bader_charge_without_and_with_the_hole_e": [-0.67, -1.35], "species'_gain_of_bader_electrons_with_the_hole": 0.08, "range_of_the_like_atoms'_initial-state_shifts_from_this_one_eV": [0.0, 0.07], "correction_for_the_hole's_images_already_included_eV": 2.61}}, {"line": "O 1s", "atom": "O3", "which_is": "surface O bonded to H and Si, and to Al of the species", "atoms_like_it_with_itself": 1, "bond_lengths_ang": {"H": [0.99], "Si": [1.67], "species Al": [1.93]}, "hydrogen_bonds": ["donated to O, 1.81 Å from the H"], "height_over_the_clean_face's_outermost_heavy_atom_ang": 0.0, "binding_energy_eV": {"r²SCAN": 539.33, "HSE06": 539.32, "PBEsol": 539.22}, "shifts": [{"from": "the substrate's own line", "eV": {"r²SCAN": 1.33, "HSE06": 1.34, "PBEsol": 1.24}, "initial-state_part_in_r²SCAN_eV": 1.04, "final-state_part_in_r²SCAN_eV": 0.29}], "in_r²SCAN": {"bader_charge_without_and_with_the_hole_e": [-1.55, -0.94], "correction_for_the_hole's_images_already_included_eV": 2.38}}, {"line": "O 1s", "atom": "O4", "which_is": "surface O bonded to Si, and to Al of the species", "atoms_like_it_with_itself": 1, "bond_lengths_ang": {"Si": [1.59], "species Al": [1.77]}, "hydrogen_bonds": ["accepted from O, 2.14 Å from the H"], "height_over_the_clean_face's_outermost_heavy_atom_ang": -0.2, "binding_energy_eV": {"r²SCAN": 536.75, "HSE06": 536.69, "PBEsol": 536.78}, "shifts": [{"from": "the substrate's own line", "eV": {"r²SCAN": -1.25, "HSE06": -1.29, "PBEsol": -1.2}, "initial-state_part_in_r²SCAN_eV": -1.11, "final-state_part_in_r²SCAN_eV": -0.14}], "in_r²SCAN": {"bader_charge_without_and_with_the_hole_e": [-1.63, -0.91], "correction_for_the_hole's_images_already_included_eV": 2.38}}], "agreement_of_the_functionals": {"shifts_whose_sign_they_agree_on": 4, "shifts_whose_sign_they_disagree_on": 0, "their_mean_span": "0.08 eV, or 8% of the shifts' mean size"}, "clean_face's_top_atoms'_binding_energies_in_r²SCAN_eV": ["O bonded to H and Si, 0.3 Å deep: 538.32", "O bonded to 2 Si, 1.5 Å deep: 538.17", "O bonded to 2 Si, 2.3 Å deep: 538.12"], "structure": {"about": "In Å, with z along the outward normal. The atoms with lines are numbered, and the rest of the species and the slab's nearest atoms follow.", "cell_ang": [[12.878, 0.0, 0.0], [-6.439, 11.153, 0.0], [0.0, 0.0, 23.0]], "atoms": ["Al1 0.00 0.00 0.00", "C2 -1.66 0.37 0.96", "O3 -0.42 -1.56 -1.06", "O4 0.34 1.18 -1.27", "H -1.51 1.16 1.70", "H -2.04 -0.50 1.50", "H -2.47 0.71 0.31", "C 1.66 -0.55 0.87", "H 2.42 -0.92 0.18", "H 2.14 0.27 1.42", "H 1.49 -1.35 1.60", "H -1.39 -1.73 -1.18", "Si -0.28 2.44 -2.02", "Si 0.61 -2.40 -2.09", "H 2.43 1.58 -1.03", "O 0.97 3.34 -2.54", "O -0.31 -2.71 -3.37", "H 4.64 -1.26 -1.11", "O 1.83 -1.44 -2.53", "O -1.20 3.41 -1.05", "O 1.33 -3.62 -1.34", "O -1.20 2.11 -3.33", "H 3.36 -3.23 -0.99", "O -3.17 -2.00 -1.38", "H -2.14 3.18 -1.00", "H -4.59 1.91 -1.13", "O -4.90 0.10 -1.03", "O -2.73 0.17 -2.54", "O 5.04 -0.39 -1.30", "O 4.31 -3.02 -1.03", "O 3.38 1.78 -1.04", "O -4.18 2.77 -1.33", "Si -3.96 -0.75 -2.06", "H 0.93 -4.50 -1.16", "Si 4.30 0.85 -2.03"]}, "run_times": ["the ground state of a slab in VASP, in PBEsol and then r²SCAN and then HSE06, with its answer to a field (155 atoms): 1,752 s on 16 vCPUs (AMD EPYC).", "a core hole of a slab in VASP, in PBEsol and then r²SCAN and then HSE06, 4 runs (155 atoms): 772 to 1,603 s each on 16 vCPUs (AMD EPYC, Intel Xeon)."]}